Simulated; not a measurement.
{"material": "amorphous SiO₂/largely crystalline HfO₂ with an oxide layer of 50% Ac and 50% Tl, at 3.6×10¹⁴ cations/cm²", "family": "thinner and thicker dipole layers between amorphous silica and largely crystalline hafnia", "design": {"dopant": "Ac", "codopant": "Tl", "share": 50, "cations": 4}, "added_cations_1e14_per_cm2": {"Ac": 1.81, "Tl": 1.81}, "method": "Learned potentials made this structure. NEP89 quenched the two films, and PET-MAD relaxed them, and then, with every mass set to 25 u, melted the middle of the stack at 5000 K, held it at 3200 K for 4.5 ps, cooled it to 1400 K in 9 ps and then to 100 K, and relaxed it. r²SCAN at 500 eV (PAW, Γ point, dipole correction) then relaxed it for up to 12 steps, towards 0.12 eV/Å. Atoms tagged 0 stayed where the potentials put them, and those tagged 2 moved as one body. The undoped stacks' and crystalline oxides' values were calculated beforehand in the DFT code, with the same PAW files. A threshold shift is the vacuum step of a blank, which is the same stack with a layer of HfO₂, less this stack's. The blank's layer has as many cations as this one. What HSE06 adds to the blank is taken from a blank with eight. No cell was tested for whether bonds still join the silica to the hafnia.", "check_against_measurements": "At this dose the method failed its check. With La, Al and Y, mean shifts from the blank were 0.165 V off, where predicting no shift gives 0.166, though the three came out in the measured order. From the stack with no layer, which wasn't the check's zero, they were 0.05 V off. The measured values were interpolated or scaled from other doses, and the other elements and quantities are unchecked at this one. No measured shift was compared for Ac. No measured shift was compared for Tl.", "limits": "There is no silicon channel, gate metal or fixed charge, and the layer was put at the interface by hand. The potentials have no explicit long-range electrostatics. PET-MAD's energies favour large dipoles more than r²SCAN's do, so it probably exaggerates differences between layers. The slab's free faces can set its gap. The melt's height is fixed by an assumed volume for each oxide, which the added thickness mostly repeats.", "note": "This is one small glass. Its step scatters from glass to glass by 0.6 to 1.2 V, depending on the layer, so only the mean of many is a prediction. A state's shares are as the DFT code divides it among the atoms, and another division would give other shares.", "zero_of_the_shifts": "The blank only adds HfO₂ to HfO₂, which should shift nothing, yet its vacuum step lies 0.21 ± 0.05 V from that of the stack with no layer, for an unknown cause. So the zero of these shifts is unsure by about that much, and those from the blank were mostly more negative than the measured ones.", "threshold_shift_of_all_cells_V": {"mean": -0.551, "standard_error": 0.073, "cells": 127, "mean_from_the_stack_with_no_layer": -0.332}, "r2SCAN": {"vacuum_step_hafnia_less_silica_eV": -1.159, "slab_gap_eV": 4.061, "highest_filled_state_shares": {"O": 0.81, "Si": 0.02, "Hf": 0.01, "Ac": 0.01, "Tl": 0.15}, "lowest_empty_state_shares": {"O": 0.4, "Si": 0.0, "Hf": 0.6, "Ac": 0.0, "Tl": 0.0}, "threshold_shift_V": -0.726, "largest_force_left_eV_per_angstrom": 0.113, "dopants": {"Ac": {"effective_coordination_number": 5.62, "oxygen_bond_angstrom": 2.51, "share_of_its_oxygens_on_Si": 0.73, "share_of_its_oxygens_on_Hf": 0.45}, "Tl": {"effective_coordination_number": 5.78, "oxygen_bond_angstrom": 2.871, "share_of_its_oxygens_on_Si": 0.75, "share_of_its_oxygens_on_Hf": 0.42}}, "Si_O_Si_bridges": 43, "oxygens_on_one_Si": 10, "O_O_bonds": 0}, "structure_from_the_learned_potentials": {"cell_angstrom": [10.5, 10.5, 29.0], "elements": "O O Si O Si Si Si O O O O Si O O O O O O O Si O Si O Si O Si Si O O Si O Si O O O O O Si O O Si O Si Si O O Si O O O O Si Si O O O Si O Si O O O O O O O O Si O Si Si O Hf O O Hf O Hf O O Hf O Hf O O O O O Hf Hf O O Hf O O O O Hf O O Hf O O O O O O O Hf Hf O O O O Hf O Hf O Hf Hf O O Hf Hf Hf O O Hf O O Hf O Hf O O O O Hf O Hf O O O O O Ac O Tl Tl O Ac O", "tags": "01110001101101101001010101101101101111000100010111111011000110001001110122111111122221211221121121211211112212212122222112221121222221112211212111111111", "positions_angstrom": [[1.367, 3.552, 9.413], [1.087, 4.652, 11.812], [6.78, 4.985, 9.975], [4.509, 2.622, 13.629], [2.68, 0.043, 7.618], [1.785, 3.06, 7.916], [7.221, 2.867, 6.301], [6.043, 7.24, 13.606], [8.894, 8.75, 11.258], [1.906, 1.447, 7.85], [6.356, 9.432, 11.746], [5.816, 5.888, 12.814], [5.672, 4.278, 9.005], [10.151, 8.1, 15.282], [4.336, 5.26, 13.311], [3.459, 10.0, 8.964], [2.342, 1.176, 13.069], [0.466, 3.497, 6.991], [2.461, 7.602, 8.943], [0.841, 0.838, 12.47], [6.526, 1.433, 5.9], [10.249, 6.455, 15.476], [8.234, 2.994, 7.654], [7.698, 9.823, 10.931], [9.153, 5.465, 6.924], [4.066, 4.121, 14.492], [8.569, 1.212, 13.011], [6.089, 9.77, 7.134], [8.326, 0.728, 11.459], [4.767, 9.698, 12.046], [8.081, 5.749, 9.242], [0.015, 8.723, 11.176], [0.666, 1.991, 11.344], [5.876, 3.805, 6.514], [10.122, 0.937, 13.525], [0.443, 7.211, 11.617], [6.02, 5.911, 11.142], [1.53, 3.337, 10.986], [10.291, 7.312, 8.237], [7.688, 7.738, 7.712], [4.943, 3.433, 7.825], [7.492, 0.537, 13.949], [8.811, 6.591, 8.044], [9.366, 3.856, 6.771], [3.839, 0.305, 6.47], [3.889, 8.647, 11.116], [5.399, 0.698, 6.866], [3.092, 3.029, 11.354], [9.093, 5.311, 12.045], [6.868, 4.708, 13.278], [0.979, 6.14, 16.45], [0.084, 5.8, 12.366], [8.014, 4.132, 12.291], [5.242, 8.067, 8.924], [7.432, 3.764, 10.834], [0.182, 5.971, 13.97], [3.756, 8.474, 9.495], [8.5, 3.417, 5.382], [6.584, 8.789, 8.302], [4.49, 0.773, 11.615], [8.9, 5.88, 16.153], [1.533, 9.385, 7.321], [3.312, 3.668, 7.614], [7.314, 9.8, 9.35], [8.754, 10.085, 16.284], [0.505, 9.265, 9.714], [5.182, 1.82, 8.057], [10.209, 9.39, 16.251], [8.586, 2.835, 13.025], [3.696, 1.94, 12.373], [1.046, 8.33, 8.5], [0.834, 9.768, 12.11], [8.418, 9.553, 22.084], [4.92, 0.488, 23.611], [4.96, 6.659, 19.668], [1.432, 0.021, 18.394], [1.35, 9.252, 19.986], [4.935, 5.148, 18.038], [6.624, 9.154, 17.913], [3.145, 9.211, 18.082], [10.154, 2.689, 19.496], [10.165, 5.421, 21.802], [1.413, 4.302, 22.088], [3.168, 0.165, 21.799], [3.166, 5.412, 21.793], [10.155, 1.109, 18.092], [10.168, 0.17, 21.791], [8.602, 6.731, 19.28], [1.594, 5.161, 18.078], [6.667, 6.888, 23.184], [1.415, 0.487, 23.612], [1.425, 1.51, 19.797], [4.921, 10.48, 18.215], [1.413, 2.929, 23.562], [3.141, 3.848, 17.911], [8.404, 1.537, 19.794], [4.912, 2.93, 23.566], [8.306, 5.181, 17.995], [3.165, 2.886, 21.606], [1.074, 10.279, 16.159], [6.667, 2.614, 19.513], [8.414, 5.741, 23.618], [3.065, 1.2, 17.915], [4.952, 4.434, 15.82], [3.308, 6.385, 17.854], [1.454, 4.034, 19.929], [10.166, 8.144, 21.605], [6.666, 8.142, 21.601], [6.633, 7.786, 19.393], [10.167, 6.891, 23.19], [4.917, 5.739, 23.607], [6.575, 6.4, 17.795], [10.168, 2.894, 21.604], [8.388, 4.06, 19.907], [3.168, 6.886, 23.181], [3.167, 8.138, 21.597], [10.168, 1.637, 23.186], [6.668, 0.169, 21.794], [6.668, 1.635, 23.189], [3.16, 2.616, 19.519], [8.458, 9.246, 19.891], [8.418, 0.487, 23.612], [1.417, 9.552, 22.083], [3.167, 1.635, 23.19], [10.204, 7.891, 19.599], [4.922, 4.021, 19.841], [8.416, 8.182, 23.557], [3.249, 7.766, 19.438], [4.916, 8.18, 23.555], [8.419, 2.929, 23.56], [4.916, 4.298, 22.087], [6.668, 5.417, 21.796], [8.417, 4.304, 22.089], [4.966, 9.182, 19.913], [4.894, 0.081, 16.186], [1.315, 6.71, 19.414], [1.419, 8.181, 23.556], [4.918, 9.552, 22.083], [4.891, 1.472, 19.667], [8.339, 0.083, 18.308], [1.419, 5.74, 23.613], [6.708, 1.186, 17.963], [6.662, 2.89, 21.608], [10.185, 4.153, 18.009], [4.439, 9.588, 13.607], [6.504, 9.186, 15.014], [6.732, 3.879, 17.914], [3.014, 7.444, 14.504], [7.054, 2.81, 15.532], [2.596, 3.668, 14.9], [2.954, 1.3, 15.502], [10.352, 8.932, 17.864]]}, "structure_after_r2SCAN": {"cell_angstrom": [10.5, 10.5, 29.0], "elements": "O O Si O Si Si Si O O O O Si O O O O O O O Si O Si O Si O Si Si O O Si O Si O O O O O Si O O Si O Si Si O O Si O O O O Si Si O O O Si O Si O O O O O O O O Si O Si Si O Hf O O Hf O Hf O O Hf O Hf O O O O O Hf Hf O O Hf O O O O Hf O O Hf O O O O O O O Hf Hf O O O O Hf O Hf O Hf Hf O O Hf Hf Hf O O Hf O O Hf O Hf O O O O Hf O Hf O O O O O Ac O Tl Tl O Ac O", "tags": "01110001101101101001010101101101101111000100010111111011000110001001110122111111122221211221121121211211112212212122222112221121222221112211212111111111", "positions_angstrom": [[1.367, 3.552, 9.413], [1.268, 4.605, 11.767], [6.797, 4.961, 9.962], [4.687, 2.47, 13.508], [2.68, 0.043, 7.618], [1.785, 3.06, 7.916], [7.221, 2.867, 6.301], [5.965, 7.136, 13.572], [8.943, 8.681, 11.249], [1.906, 1.447, 7.85], [6.453, 9.352, 11.777], [5.847, 5.767, 12.791], [5.672, 4.278, 9.005], [10.34, 7.8, 15.224], [4.429, 5.055, 13.308], [3.459, 10.0, 8.964], [2.481, 1.09, 12.95], [0.466, 3.497, 6.991], [2.461, 7.602, 8.943], [0.961, 0.783, 12.416], [6.526, 1.433, 5.9], [10.491, 6.161, 15.426], [8.234, 2.994, 7.654], [7.761, 9.774, 10.917], [9.153, 5.465, 6.924], [4.24, 3.879, 14.471], [8.707, 1.187, 12.936], [6.089, 9.77, 7.134], [8.436, 0.67, 11.399], [4.855, 9.651, 12.028], [8.081, 5.749, 9.242], [0.07, 8.667, 11.176], [0.778, 1.93, 11.287], [5.876, 3.805, 6.514], [10.249, 0.923, 13.469], [0.528, 7.162, 11.6], [6.023, 5.85, 11.128], [1.646, 3.275, 10.954], [10.291, 7.312, 8.237], [7.688, 7.738, 7.712], [4.943, 3.433, 7.825], [7.641, 0.527, 13.892], [8.811, 6.591, 8.044], [9.366, 3.856, 6.771], [3.839, 0.305, 6.47], [3.938, 8.621, 11.11], [5.399, 0.698, 6.866], [3.217, 2.94, 11.245], [9.236, 5.254, 11.925], [7.023, 4.701, 13.221], [1.243, 5.866, 16.378], [0.226, 5.714, 12.304], [8.136, 4.109, 12.205], [5.242, 8.067, 8.924], [7.481, 3.736, 10.781], [0.352, 5.725, 13.903], [3.756, 8.474, 9.495], [8.5, 3.417, 5.382], [6.584, 8.789, 8.302], [4.628, 0.695, 11.48], [9.166, 5.526, 16.091], [1.533, 9.385, 7.321], [3.312, 3.668, 7.614], [7.314, 9.8, 9.35], [9.044, 9.839, 16.178], [0.505, 9.265, 9.714], [5.182, 1.82, 8.057], [10.476, 9.096, 16.173], [8.728, 2.808, 12.904], [3.828, 1.847, 12.26], [1.046, 8.33, 8.5], [0.903, 9.701, 12.102], [8.736, 9.167, 21.989], [5.238, 0.102, 23.516], [5.255, 6.311, 19.569], [1.75, -0.322, 18.3], [1.664, 8.884, 19.884], [5.233, 4.818, 17.965], [6.963, 8.815, 17.835], [3.456, 8.855, 17.986], [10.477, 2.33, 19.398], [10.484, 5.035, 21.707], [1.732, 3.916, 21.993], [3.486, -0.221, 21.704], [3.485, 5.026, 21.698], [10.473, 0.774, 18.015], [10.486, -0.216, 21.696], [8.922, 6.377, 19.206], [1.898, 4.805, 17.949], [6.986, 6.502, 23.089], [1.734, 0.101, 23.517], [1.745, 1.142, 19.717], [5.23, 10.135, 18.159], [1.732, 2.543, 23.467], [3.466, 3.514, 17.832], [8.721, 1.18, 19.715], [5.231, 2.544, 23.471], [8.611, 4.831, 17.942], [3.484, 2.5, 21.511], [1.368, 9.93, 16.07], [6.972, 2.256, 19.424], [8.733, 5.355, 23.523], [3.379, 0.849, 17.821], [5.217, 4.192, 15.74], [3.604, 6.05, 17.748], [1.769, 3.672, 19.824], [10.485, 7.758, 21.51], [6.985, 7.756, 21.506], [6.95, 7.435, 19.296], [10.486, 6.505, 23.095], [5.235, 5.353, 23.512], [6.893, 6.053, 17.733], [10.486, 2.508, 21.509], [8.707, 3.695, 19.819], [3.486, 6.5, 23.086], [3.485, 7.752, 21.502], [10.487, 1.251, 23.091], [6.987, -0.217, 21.699], [6.986, 1.249, 23.094], [3.474, 2.263, 19.416], [8.774, 8.891, 19.814], [8.737, 0.101, 23.517], [1.735, 9.166, 21.988], [3.486, 1.249, 23.095], [10.514, 7.545, 19.502], [5.23, 3.659, 19.768], [8.735, 7.796, 23.462], [3.537, 7.406, 19.334], [5.235, 7.794, 23.46], [8.737, 2.543, 23.464], [5.235, 3.912, 21.992], [6.986, 5.031, 21.701], [8.736, 3.918, 21.994], [5.278, 8.818, 19.824], [5.227, -0.27, 16.155], [1.602, 6.346, 19.29], [1.738, 7.795, 23.461], [5.237, 9.166, 21.988], [5.198, 1.116, 19.603], [8.643, -0.256, 18.234], [1.738, 5.354, 23.518], [7.015, 0.85, 17.893], [6.98, 2.504, 21.514], [10.496, 3.802, 17.917], [4.52, 9.618, 13.587], [6.818, 9.029, 14.897], [7.024, 3.546, 17.851], [3.338, 7.287, 14.637], [7.393, 2.758, 15.418], [2.818, 3.369, 14.957], [3.31, 0.889, 15.348], [10.6, 8.622, 17.778]]}, "run_times": ["melt and quench of 2 cells with the learned potential PET-MAD, 64 runs (152 atoms): 2,760 to 8,044 s each on 4 vCPUs (AMD EPYC).", "r²SCAN relaxation, 127 runs (152 atoms): 263 to 1,882 s each on 16 vCPUs (AMD EPYC, Intel Xeon).", "HSE06 single point, 4 runs (152 atoms): 665 to 1,235 s each on 16 vCPUs (AMD EPYC, Intel Xeon)."]}